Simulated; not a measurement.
{"formula": "Mg2ZnGa9", "space_group": "P4/mmm", "property": "orbital make-up of the electronic states", "method": {"name": "r²SCAN, with Löwdin's projections of the states", "program": "our DFT code", "known_error": "In our tests on 61 crystals, our DFT code and VASP agreed within 0.05 eV on a centre and 1 point on a share nine times in ten, but another choice of orbitals often changes a share by 10 to 60% of itself, and typically moves a centre by 0.1 eV, or by 0.3 for an early metal's d and 0.7 for a metal's p."}, "notes": ["Our DFT code projects the states on free atoms' orbitals, made orthogonal by Löwdin's method, and our own script averages over energy, so counts and shares are approximate.", "A shell's centre is the mean energy of the middle 80% of its filled states, over all its element's atoms, and its marks are the means around their 10% and 90% points. Its count includes its share of the bonds, so a formally empty shell has one too.", "In our tests against measurement (in arXiv:1505.05245 and arXiv:2007.11150), r²SCAN put the d states of Zn and Cd 1.6 to 3.2 eV too high.", "Energies are from the Fermi level, and states are counted down to −17 eV. A shell may have gaps between its marks, so its centre is a mean and needn't be a level. Weight in a distant band can pull a mark far out, and the centre too.", "Densities of states are of both spins, and are converged to about 5%, except beside narrow peaks and in dips. Those at the Fermi level are averaged over about 0.1 eV, so beside a steep edge they take in its tail.", "The rest of the states lies in shells that aren't named, such as most elements' outer s, or in no orbital, as between the atoms. Most metals' empty p shells aren't projected on, so their neighbours' counts and shares take in part of that weight."], "values": {"filled_shells": {"Zn 3d": {"electrons_per_atom": 10.0, "centre_eV": -7.76, "lower_mark_eV": -8.0, "upper_mark_eV": -7.3}, "Ga 4s": {"electrons_per_atom": 1.3, "centre_eV": -5.65, "lower_mark_eV": -10.1, "upper_mark_eV": -1.2}, "Ga 4p": {"electrons_per_atom": 2.2, "centre_eV": -4.14, "lower_mark_eV": -9.0, "upper_mark_eV": -0.8}}, "states_at_the_fermi_level_per_eV_per_atom": 0.31, "mean_states_per_eV_per_atom_in_ranges_from_the_fermi_level": {"−1.5 to 0 eV": 0.33, "−0.3 to 0 eV": 0.31, "0 to 0.3 eV": 0.33, "0 to 1.5 eV": 0.36}, "shares_at_the_fermi_level_percent": {"Ga 4p": 61, "Ga 4s": 26, "the rest": 13}, "states_at_the_fermi_level_per_eV_per_atom_of_its_element": {"Zn 3d": 0.011, "Ga 4s": 0.11, "Ga 4p": 0.25}}, "structure": {"cell": {"a": 4.105, "c": 12.459}, "sites": [["Mg", "2g", 0, 0, 0.3324], ["Zn", "1a", 0, 0, 0], ["Ga", "1c", 0.5, 0.5, 0], ["Ga", "2e", 0, 0.5, 0.5], ["Ga", "2h", 0.5, 0.5, 0.3353], ["Ga", "4i", 0, 0.5, 0.1618]], "relaxed_in": "r²SCAN", "starting_structure": "a calculated one from the Alexandria database"}, "ground_state": {"method": "r²SCAN", "program": "our DFT code", "energy_above_hull_meV_per_atom": 100, "magnetic_order": "none"}, "notes_on_the_results": {"notes": ["Within 1.5 eV of the Fermi level the density of states, per eV and atom and averaged over about 0.1 eV, is highest (0.41) at +1.40 eV. Within 1.5 eV of the Fermi level it is lowest (0.30) at −0.05 eV."]}, "run_times": {"this_property": ["Our DFT code, r²SCAN single point with density of states (12 atoms, 243 k-points, 1,536-point k-mesh for the density of states): 20 s on 16 vCPUs (AMD EPYC)."]}}